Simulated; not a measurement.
{"formula": "Cu2InAlS4", "space_group": "I-4", "property": "point defect", "of": {"defect": "F on S's site"}, "method": {"name": "HSE06 supercell at one k-point, with the atoms held where r²SCAN left them after a search in PBEsol, and corrected for its size", "program": "VASP 6.6.1, with our DFT code for the band gap and the permittivities, and pydefect 0.10.1 for the correction"}, "notes": ["Charges from +1 to −1 were calculated, in a supercell of 48 atoms whose images lie 10.1 Å apart. There, at one mean-value k-point, away from Γ, VASP relaxed eleven defect structures with PBEsol, and then, with r²SCAN, the best at each charge that the defect held. A relaxation stops, often at its first step in the second functional, once it is predicted to gain under 4 meV more in the first or 8 meV in the second, and that gain is counted. One that runs out of steps may have up to 50 meV left. The size correction (after Kumagai and Oba) uses a static permittivity of 9.2 to 9.7 by axis.", "Only the nearest neighbours are listed, so longer bonds may be left out.", "The remaining notes are on the crystal's structure and ground state.", "r²SCAN puts Cu's and Ag's filled d levels too high, so such a compound's gap is typically 0.6 to 1.1 eV too narrow, and can close."], "caution": "Some of these results are doubtful; see the notes after them.", "structure": {"cell": {"a": 5.406, "c": 10.805}, "sites": [["Cu", "2a", 0, 0, 0], ["Cu", "2c", 0, 0.5, 0.25], ["In", "2b", 0, 0, 0.5], ["Al", "2d", 0, 0.5, 0.75], ["S", "8g", 0.2319, 0.2399, 0.8674]], "relaxed_in": "r²SCAN", "starting_structure": "a calculated one from the Materials Project"}, "values": {"host_band_gap_eV": 2.06, "stable_charges": [1, -1], "further_charges_may_be_stable": true, "transition_levels": [{"charges": "+1/-1", "above_valence_band_eV": 1.32, "below_conduction_band_eV": 0.75}]}, "ground_state": {"method": "r²SCAN", "program": "our DFT code", "energy_above_hull_meV_per_atom": 5, "magnetic_order": "none"}, "notes_on_the_results": {"notes": ["VASP then ran HSE06 on four of the defect's structures and on the perfect cell, with the atoms held. Those are the states that were stable in r²SCAN or might become so, and the hybrid hasn't tested any other charge. The valence-band top is the perfect cell's highest level, moved by r²SCAN's step from its k-point to the true top, and the gap of 2.1 eV is HSE06's by our DFT code.", "As the Fermi level rises through the gap, the defect's charge goes from +1 to −1. (+1/−1) lies 1.32 eV above the valence-band top and 0.75 eV below the conduction-band bottom. It takes more than one electron at once, but there the charge 0 lies 0.06 eV higher, so near that a negative U isn't shown.", "Counting from the valence-band top, the study from r²SCAN's energies, in the same gap, has (+1/0) at 1.20 eV; (0/−1) unsettled at 1.49 eV. That study's energy at a charge of 0 isn't plain r²SCAN's, whose self-interaction tends to spread a carrier. The trapped electron's energy is taken from its orbital, as calculated in the same structure without that carrier. Not all of that study's levels are settled.", "At a charge of +1, it has 1 Al at 1.76 Å and 1 In at 2.30 Å, where S had 1 Al at 2.27 Å, 2 Cu at 2.31 Å and 1 In at 2.48 Å (of which 2 Cu are now 3.37 to 3.54 Å away), and lies 0.8 Å off the site. At a charge of −1, it has 1 Al at 1.69 Å, where S had 1 Al at 2.27 Å, 2 Cu at 2.31 Å and 1 In at 2.48 Å (of which 2 Cu are now 2.68 to 3.22 Å away and 1 In is now 2.68 Å away), and lies 1.1 Å off the site, and one In atom has moved 1.0 Å towards the defect's site.", "With self-interaction taken out, the study in r²SCAN traps an electron 0.87 eV from the conduction-band bottom, at a charge of 0. Methods can differ by half an eV or more on such a carrier, even on one structure."], "on_the_method": {"known_error": "Twenty donors' levels were 0.13 eV from measured ones on average, but the eight deeper than 0.1 eV were 0.3 off and the worst 1.2."}}, "run_times": {"this_property": ["Our DFT code, r²SCAN single point (8 atoms, 75 k-points): 6 s on 4 vCPUs (Intel Xeon 6975P-C).", "Our DFT code, HSE06 single point (8 atoms, 5×5×5 k-mesh): 42 s on 16 vCPUs (AMD EPYC).", "Our DFT code, r²SCAN single point with band energies (8 atoms, 128 k-points, bands at 4 k-points): 8 s on 4 vCPUs (AMD EPYC).", "Our DFT code, r²SCAN DFPT Γ-point phonons, permittivity and Born charges with their ground state (8 atoms, 128 k-points, further k-points of its own for the field's response): 32 s on 16 vCPUs (AMD EPYC 9R45).", "pydefect, finite-size charge corrections, 18 runs: 2 to 3 s each on 4 vCPUs, summing to 48 s.", "Its runs, timed or not, include those on the perfect crystal, and the semilocal search for the defect's structures."]}}